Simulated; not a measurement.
{"formula": "K3CeSm3S8", "space_group": "R-3m", "property": "relaxed structure and formation energy", "method": {"name": "r²SCAN+rVV10", "program": "our DFT code", "known_error": "On compounds with a large volume per atom in our tests, it missed measured formation enthalpies by 0.06 eV per atom and volumes by 1.7% on average. Its competing phases and elements may have used any of our builds. Put on one zero, their energies agreed within 0.13 meV per atom in nine of ten, but about one magnetic run in fifty ended in another state."}, "notes": ["A learned potential took the relaxation's first steps, and DFT finished it. No distortion of lower symmetry was looked for, except any that an order of spins or orbitals brings, so the crystal may be unstable against one.", "The hull is built from a list of measured and predicted phases of these elements, in the same method. Most of those were relaxed by a learned potential and then loosely by DFT, which in a few left the potential's cell as it was.", "A label such as S1 counts that element's sites, in the structure's order.", "The formation energy is relative to bcc K, fcc Ce, rhombohedral Sm and orthorhombic S₈.", "Our list of phases has no other structure of this formula, so none was compared.", "Sm is calculated as trivalent, with its 4f electrons held in the core, so their moment and levels are left out. Its PAW file is pslibrary's, regenerated with an added f projector that was set by agreement with VASP.", "Holding 4f in the core leaves false steps in formation energy from one lanthanide to the next. The energy above the hull mostly cancels these steps. r²SCAN leaves the 4f electron of trivalent Ce at the Fermi level, which can make an insulator a metal. A partly filled 4f shell has several states in r²SCAN, and a calculation can end in one that is up to 0.1 eV per atom above the lowest. A frozen 4f shell overstates the lanthanides' contraction. In our r²SCAN tests against measured cells, insulators' volumes were typically 2% too large with Pr or Nd and 1 to 2% too small with Dy to Tm, against 0.5% too large with Y, La or Lu. Sm's empty 4f level may really lie below the conduction band, and narrow the gap.", "The gap in r²SCAN+rVV10 is typically 20 to 30% too narrow, by our tests."], "caution": "Some of these results are doubtful; see the notes after them.", "values": {"formation_energy_eV_per_atom": -2.125, "energy_above_hull_meV_per_atom": 34, "band_gap_eV": 1.49, "gap_is_direct": true, "least_direct_gap_eV": 1.49, "density_g_per_cm3": 3.77, "volume_Å3_per_atom": 28.37, "magnetic_order_without_the_4f_moments_of_Sm": "none", "dimensions_of_bonding": 3, "is_polar": false, "nearest_neighbours_Å": {"Ce–S": 2.74, "Sm–S": 2.81, "K–S": 3.19}, "neighbours": {"K": "6 S (2 at 3.19 and 4 at 3.20 Å) [KS₆ octahedron, angles 77 to 103°]", "Ce": "6 S at 2.74 Å [CeS₆ octahedron, angles 86 to 94°]", "Sm": "6 S at 2.81 Å [SmS₆ octahedron, angles 84 to 96°]", "S1": "3 Sm at 2.81 Å and 3 K at 3.19 Å", "S2": "1 Ce at 2.74 Å, 2 Sm at 2.81 Å and 2 K at 3.20 Å"}, "lowest_mixture_of_other_formulas": [{"formula": "KSmS2", "space_group": "R-3m", "share_of_atoms": 0.765, "formation_energy_eV_per_atom": -2.176, "structure_is_from": "the Materials Project"}, {"formula": "Ce3S5", "space_group": "Pnma", "share_of_atoms": 0.132, "formation_energy_eV_per_atom": -2.321, "structure_is_by_analogy": true}, {"formula": "KCe2S6", "space_group": "Immm", "share_of_atoms": 0.078, "formation_energy_eV_per_atom": -1.72, "structure_is_by_analogy": true}, {"formula": "Sm10S19", "space_group": "P4_2/n", "share_of_atoms": 0.025, "formation_energy_eV_per_atom": -2.143, "structure_is_from": "the Materials Project"}], "energy_above_that_mixture_meV_per_atom": 34}, "structure": {"cell": {"a": 8.183, "c": 22.013}, "sites": [["K", "9d", 0.5, 0, 0.5], ["Ce", "3a", 0, 0, 0], ["Sm", "9e", 0.5, 0, 0], ["S", "6c", 0, 0, 0.2643], ["S", "18h", 0.1628, 0.8372, 0.067]], "relaxed_in": "r²SCAN+rVV10", "before_relaxation": {"source": "a calculated one from the Alexandria database", "space_group": "R-3m", "cell": {"a": 8.245, "c": 22.397}, "sites": [["K", "9d", 0.5, 0, 0.5], ["Ce", "3a", 0, 0, 0], ["Sm", "9e", 0.5, 0, 0], ["S", "6c", 0, 0, 0.2653], ["S", "18h", 0.1626, 0.8374, 0.0657]]}}, "notes_on_the_results": {"notes": ["Through its 6 S, Ce shares edges with 6 Sm. Through its 6 S, Sm shares edges with 2 Ce and 4 Sm. That count leaves out K.", "No moments survive from a start with parallel spins.", "The band gap is direct, at Γ. The conduction bands are as low at the zone-boundary point k = (0, 0.5, 1), to within 0.01 eV. Here k is in the reciprocal axes of the conventional cell.", "Its Ce comes out tetravalent, with no moment, which is doubtful in a compound without N, O, F or Cl: in our tests Ce was trivalent in all 30 such compounds that had a gap and a measured structure, though most of their formulas ask for that. So the real crystal, if it exists, may have moments on Ce, and then a narrower gap or none, whatever the method's usual error."]}, "run_times": {"relaxation_and_ground_state": ["The learned potential PET-OMat, first guess at the structure, which DFT may not use (15 atoms): 8 s on 4 vCPUs (AMD EPYC).", "Our DFT code, r²SCAN+rVV10 single point, 2 runs (15 atoms): 16 s (98 k-points) and 26 s (25 k-points, spin-polarised) on 4 vCPUs (Intel Xeon).", "Our DFT code, r²SCAN+rVV10 relaxation (15 atoms, 25 k-points, 4 steps): 13 s on 16 vCPUs (Intel Xeon).", "Our DFT code, r²SCAN+rVV10 single point with band energies (15 atoms, 25 k-points, bands at 36 k-points): 10 s on 16 vCPUs (Intel Xeon).", "Our DFT code, r²SCAN+rVV10 single point with band energies (15 atoms, 25 k-points, bands at 19 k-points): 30 s on 4 vCPUs (Intel Xeon).", "Together these used 11 vCPU-minutes."]}}